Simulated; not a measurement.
{"formula": "CaNiAs2O7", "space_group": "P2_1/c", "property": "Bader charges", "method": {"name": "r²SCAN+U (U = 2.4 eV on Ni), with Bader's analysis of the density", "program": "our DFT code", "known_error": "In our tests on over 100 crystals, our DFT code's and VASP's mean charges of an element differed by 0.01 e in the median, and by about 0.3 e at most, in perchlorates, where our DFT code's match a calculation with all the electrons."}, "notes": ["A Bader charge is not an oxidation state: in a salt it's usually smaller, and in an alloy it also counts how the atoms share the space.", "Our own script averages the atoms' charges, and gives any maximum of the density on a bond between two like atoms of a non-metal or metalloid to those atoms.", "The remaining notes are on the crystal's structure and ground state.", "In our tests on oxides of divalent Mn or Ni, the gap in r²SCAN with a U was mostly too narrow, by up to 1.8 eV.", "r²SCAN+U can choose the wrong magnetic order, or give one to a crystal that really has none."], "values": {"mean_charges_e": {"Ca": 1.67, "Ni": 1.41, "As": 2.84, "O": -1.25}, "mean_basin_volumes_Å3": {"Ca": 11.9, "Ni": 10.3, "As": 7.7, "O": 14.9}}, "structure": {"cell": {"a": 7.338, "b": 8.93, "c": 9.3, "beta": 110.66}, "sites": [["Ca", "4e", 0.2438, 0.0636, 0.055], ["Ni", "4e", 0.3033, 0.0575, 0.6942], ["As", "4e", 0.0849, 0.7383, 0.7732], ["As", "4e", 0.4858, 0.6995, 0.0508], ["O", "4e", 0.0767, 0.6393, 0.6189], ["O", "4e", 0.1265, 0.2331, 0.6965], ["O", "4e", 0.1673, 0.5852, 0.2911], ["O", "4e", 0.2517, 0.6434, 0.9338], ["O", "4e", 0.3565, 0.1882, 0.5414], ["O", "4e", 0.4818, 0.083, 0.3028], ["O", "4e", 0.4965, 0.6191, 0.6003]], "relaxed_in": "r²SCAN+U (U = 2.4 eV on Ni)", "starting_structure": "a calculated one from the Materials Project"}, "ground_state": {"method": "r²SCAN+U", "program": "our DFT code", "energy_above_hull_meV_per_atom": 19, "magnetic_order": "antiferromagnetic"}, "run_times": {"this_property": ["Our DFT code, r²SCAN+U single point with Bader charges (44 atoms, 72 k-points, spin-polarised): 3.5 min on 16 vCPUs (AMD EPYC)."]}}